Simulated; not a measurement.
{"formula": "CuRhO2", "space_group": "P6_3/mmc", "property": "phonon spectrum", "method": {"name": "harmonic phonons by finite displacements in r²SCAN", "program": "The DFT code for the forces and phonopy 4.13 for the interpolation, with our own scripts for the force constants and sums", "known_error": "In our tests of r²SCAN on insulators without moments, the highest optical frequency at Γ, without any longitudinal shift, was typically 1.3% from the measured one (91 crystals) and the entropy at 298 K 1.2% (62), with nine in ten within about 6 and 4%, but one soft polar mode was 30% too low."}, "notes": ["The force constants are from frozen waves at 8 distinct wavevectors, on a superlattice that is at least 10 Å across.", "The LO–TO splitting is from Born charges and ε∞ found by perturbation theory with r²SCAN.", "The optical frequencies at Γ are without the shift of the longitudinal modes.", "The sums over the modes are given whether or not the crystal survives to each temperature, and leave out anharmonicity and thermal expansion.", "An instability between the calculated wavevectors could be missed, as could a weak one to a uniform strain.", "The Debye temperature is that of a Debye spectrum with the same mean frequency, and can lie far from the usual one, which rests on the sound waves.", "The dispersion's lines are in the reciprocal axes of the conventional cell, and run from Γ up to the wave that doubles the primitive cell. A point with * is interpolated, which is least sure for the lowest branches, and can make a real mode imaginary. At ζ = 0 the longitudinal modes have their shift for that direction.", "The remaining notes are on the crystal's structure and ground state.", "r²SCAN puts Cu's and Ag's filled d levels too high, so such a compound's gap is typically 0.8 to 1.5 eV too narrow, and can close."], "values": {"has_imaginary_modes": false, "highest_frequency_cm-1": 720, "optical_frequencies_at_gamma_cm-1": [43, 43, 117, 117, 138, 138, 195, 241, 324, 486, 486, 508, 508, 546, 546, 572, 572, 657, 681, 694, 699], "highest_longitudinal_frequency_at_gamma_cm-1": 720, "frequencies_at_zone_boundary_cm-1": {"A": [28, 28, 28, 28, 112, 112, 128, 128, 128, 128, 296, 296, 495, 495, 495, 495, 561, 561, 561, 561, 666, 666, 712, 712], "M": [58, 78, 106, 112, 186, 219, 225, 229, 229, 263, 340, 347, 461, 479, 498, 501, 510, 513, 528, 544, 610, 658, 663, 700], "L": [66, 66, 109, 109, 200, 200, 227, 227, 250, 250, 343, 343, 476, 476, 486, 486, 523, 523, 532, 532, 626, 626, 689, 689]}, "dispersion_cm-1": {"(ζ, 0, 0)": {"ζ = 0": [0, 0, 0, 43, 43, 117, 117, 138, 138, 195, 241, 324, 486, 486, 508, 508, 546, 546, 572, 624, 657, 681, 694, 699], "ζ = 1/8*": [28, 50, 74, 77, 99, 106, 117, 143, 152, 197, 248, 317, 482, 493, 506, 515, 538, 554, 564, 612, 658, 667, 688, 698], "ζ = 1/4*": [84, 84, 89, 96, 116, 137, 166, 179, 205, 223, 270, 301, 470, 498, 505, 518, 528, 545, 552, 586, 640, 658, 675, 696], "ζ = 3/8*": [66, 85, 103, 114, 147, 198, 208, 221, 222, 274, 304, 319, 460, 492, 493, 512, 514, 529, 542, 552, 619, 661, 662, 698], "ζ = 1/2": [58, 78, 106, 112, 186, 219, 225, 229, 229, 263, 340, 347, 461, 479, 498, 501, 510, 513, 528, 544, 610, 658, 663, 700]}, "(ζ, ζ, 0)": {"ζ = 0": [0, 0, 0, 43, 43, 117, 117, 138, 138, 195, 241, 324, 486, 486, 508, 508, 546, 546, 572, 624, 657, 681, 694, 699], "ζ = 1/6": [78, 92, 96, 96, 112, 160, 179, 198, 210, 249, 283, 292, 462, 491, 508, 514, 535, 538, 548, 577, 634, 656, 672, 694], "ζ = 1/4*": [67, 88, 93, 103, 159, 220, 226, 239, 245, 261, 312, 323, 433, 464, 494, 514, 529, 538, 540, 556, 617, 647, 664, 687], "ζ = 1/3": [66, 88, 88, 96, 202, 223, 223, 227, 298, 298, 306, 306, 408, 441, 506, 506, 538, 538, 541, 557, 627, 627, 672, 672], "ζ = 1/2": [58, 78, 106, 112, 186, 219, 225, 229, 229, 263, 340, 347, 461, 479, 498, 501, 510, 513, 528, 544, 610, 658, 663, 700]}, "(0, 0, ζ)": {"ζ = 0": [0, 0, 0, 43, 43, 117, 117, 138, 138, 195, 241, 324, 486, 486, 508, 508, 546, 546, 572, 572, 657, 681, 699, 720], "ζ = 1/8*": [7, 7, 29, 42, 42, 118, 118, 137, 137, 184, 249, 322, 487, 487, 506, 506, 547, 547, 572, 572, 658, 679, 701, 720], "ζ = 1/4*": [14, 14, 38, 38, 57, 121, 121, 135, 135, 163, 266, 317, 489, 489, 503, 503, 551, 551, 569, 569, 660, 675, 704, 718], "ζ = 3/8*": [21, 21, 34, 34, 85, 124, 124, 132, 132, 139, 282, 308, 491, 491, 499, 499, 556, 556, 566, 566, 663, 671, 709, 716], "ζ = 1/2": [28, 28, 28, 28, 112, 112, 128, 128, 128, 128, 296, 296, 495, 495, 495, 495, 561, 561, 561, 561, 666, 666, 712, 712]}}, "density_of_states": {"bin_width_cm-1": 40, "percent_of_modes": [0, 6, 11, 4, 6, 8, 6, 5, 3, 0, 1, 5, 11, 14, 2, 5, 7, 5]}, "mean_frequency_cm-1": 372, "mean_frequency_by_element_cm-1": {"Cu": 165, "Rh": 260, "O": 531}, "debye_temperature_of_the_mean_frequency_K": 713, "widest_gap_cm-1": 61, "branch_groups": [{"branches": 12, "range_cm-1": [0, 347], "kinetic_energy_percent": {"Cu": 47, "Rh": 44}}, {"branches": 12, "range_cm-1": [408, 720], "kinetic_energy_percent": {"O": 91}}], "zero_point_energy_meV_per_atom": 69.1, "vibrational_free_energy_meV_per_atom": {"50 K": 69, "100 K": 67, "200 K": 57, "298 K": 40, "600 K": -46, "1000 K": -216}, "vibrational_entropy_J_per_K_mol_atoms": {"50 K": 1.7, "100 K": 5.6, "200 K": 13.1, "298 K": 19.8, "600 K": 34.5, "1000 K": 46.6}, "isochoric_heat_capacity_J_per_K_mol_atoms": {"50 K": 3.5, "100 K": 7.8, "200 K": 14.5, "298 K": 18.6, "600 K": 23.0, "1000 K": 24.2}, "isochoric_specific_heat_at_298_K_J_per_g_K": 0.374, "mean_on_site_force_constant_N_per_m": {"Cu": 174, "Rh": 505, "O": 281}, "rms_displacement_along_one_axis_at_298_K_Å": {"Cu": 0.106, "Rh": 0.057, "O": 0.071}, "rms_displacement_along_one_axis_at_0_K_Å": {"Cu": 0.049, "Rh": 0.029, "O": 0.049}, "rms_displacement_by_axis_at_298_K_Å": {"Cu": {"c": 0.063, "perpendicular to c": 0.122}, "Rh": {"c": 0.06, "perpendicular to c": 0.055}, "O": {"c": 0.067, "perpendicular to c": 0.073}}}, "structure": {"cell": {"a": 3.085, "c": 11.351}, "sites": [["Cu", "2c", "1/3", "2/3", 0.25], ["Rh", "2a", 0, 0, 0], ["O", "4f", "1/3", "2/3", 0.0892]], "relaxed_in": "r²SCAN", "starting_structure": "a calculated one from the Open Quantum Materials Database"}, "ground_state": {"method": "r²SCAN", "program": "dft", "energy_above_hull_meV_per_atom": 0, "magnetic_order": "none"}, "notes_on_the_results": {"notes": ["The zone's boundary is listed only where a wave doubles the cell. The softest mode there has 61% of its kinetic energy on Rh, 20% on Cu and 18% on O, and moves the atoms mostly perpendicular to c."]}, "run_times": {"this_property": ["r²SCAN single point, 7 runs (8 atoms, 432 k-points): 10 to 34 s each on 4 vCPUs (AMD EPYC), summing to 3.2 min.", "r²SCAN single point, 24 runs: from 16 s (16 atoms, 216 k-points) to 72 s (48 atoms, 72 k-points) on 16 vCPUs (AMD EPYC), summing to 15 min.", "r²SCAN DFPT permittivity and Born charges with their ground state (8 atoms, 300 k-points, further k-points of its own for the field's response): 11 s on 16 vCPUs (AMD EPYC).", "phonopy, phonon spectrum and thermal properties from given force constants (8 atoms): 2 s on 4 vCPUs (AMD EPYC).", "phonopy, phonon density of states from given force constants (8 atoms): 2 s on 4 vCPUs (AMD EPYC).", "phonopy, phonon dispersion from given force constants (8 atoms): 1 s on 4 vCPUs (AMD EPYC).", "Together these used 4.3 vCPU-hours."]}}